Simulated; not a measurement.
{"what": "Modifying a surface, as before an etch: added H, on bare Ir(100)", "coverage": "4 H atoms in the cell, which is 3.4 per nm², or 1/4 for each (1×1) cell of the unreconstructed face", "series": "The coverage changes, through 1, 4, 8, 12, 16, 24 and 32 in the cell.", "method": "Plane-wave PAW DFT in our DFT code, with a smooth cutoff centred on 570 eV, a Γ-centred 3×3 mesh, a dipole correction, and Gaussian smearing of 0.2 eV, extrapolated to zero. Slabs and gases were relaxed in r²SCAN+rVV10. RPBE and rev-vdW-DF2 are single points on the r²SCAN+rVV10 structures and lattice, and of those only rev-vdW-DF2 has dispersion. The cell keeps the untreated lattice, so a modified layer can be strained. Energies have no zero-point, thermal or spin–orbit terms, and none is a barrier. Each slab's energy had a search for lower electronic states, spin-polarised ones included. Each gas is the lowest of a few shapes, in each functional's own lowest spin, which needn't be the measured ground state.", "starting_surface": "Ir₈₀, over 117.6 Å². The slab was cut from the bulk crystal, with 5 atomic layers. The lowest 2 are held at the bulk's places. It lacks any reconstruction that needs a larger cell or another number of atoms, which the real clean face can have.", "search": "Basin hopping with short anneals, on the learned potentials PET-MAD-XS and PET-MAD-S (1.6), which have no spin, tried 9,941 structures, with the added atoms on the surface, in its bonds and beneath it. From the lowest, 400 more were tried on another learned potential. The lowest structures with other added elements were also tried here, first on a learned potential. The surface's own atoms could move, but none was added or lost. A structure didn't count if a molecule had come off (but for a hydride that hydrogen bonds hold), if two like added atoms had bonded, if one lay among the held atoms, or if it stood over 6 Å above the starting top. DFT calculated 20 of them and relaxed 13, with PET-MAD-S choosing the optimiser's steps. DFT ranked them without spin, apart from the few that had a search for lower states. The lowest in this cell needn't be the real surface's form, nor one that it can reach.", "known_errors": "This kind's check against measurements passed for structures, and missed for energies and levels. In r²SCAN+rVV10, 25 bond lengths of adatoms on metals, Si and Ge were off by a mean 1.3% (0.03 Å), and the commonest site was right in all 30 layers, though for I on Ni(100) the lowest structure was a rebuilt one, and not the measured overlayer. It overbound H, O, Cl and I on metals by a mean 12% of the bond to the free atom (0.41 eV in 14 cases, against a mark of 8%), and by 28% in the four with a halogen. On those 14, rev-vdW-DF2 erred by 12% and RPBE by 5%. They take the lowest calculated coverage, which can be below the measured one. In r²SCAN+rVV10, eight changes of a work function, ionisation energy or electron affinity were off by a mean 38% (0.51 eV, against a mark of 25%), and 11 of 12 measured signs were right. The largest error was 87% (2.6 eV), for O on diamond, where the search found a rebuilt layer that the real surface needn't have. Against nine measured enthalpies of reactions among main-group gases, the bare electronic energies were off by a mean 2% (0.16 eV) in r²SCAN+rVV10, 8% in RPBE, 5% in rev-vdW-DF2 and 2% in HSE06. Against four of tungsten's fluorides, which also lack spin–orbit coupling, r²SCAN+rVV10 overbound by a mean 7% (0.9 eV). Removal energies haven't been checked against measurements, and aren't etch rates. They can jump by several eV between coverages, with how well the hole heals. Of about 1,600 whose remaining atoms another calculation also reached, a fifth were over 10% lower with the rest in its lowest known form. RPBE's removal energies can be far below the others'. In one test each on Si, TiN and HfO₂, relaxing the slabs in RPBE at its own volume raised them by 1, 5 and 19% (up to 0.65 eV), which closed under a fifth of that difference. A second search, twice as hard and from another seed, ended over 0.05 eV a cell above or below the first in 3 of 78 plain overlayers, and in 33 of 76 rebuilt layers. Those 33 differed by a median 3% of the mean reaction energy (0.04 eV), and four by over 10%. On the same structures and one k-point, VASP differed from our DFT code by a mean 0.7% in both 173 reaction energies (0.01 eV) and 100 removal energies (0.03 eV).", "lowest_structure_in_r²SCAN+rVV10": "The added atoms lie on the surface, and break none of its back bonds.", "reaction_energies_eV (negative is downhill)": [{"reaction": "1/2 H₂(g) → H(surface)", "mean_from_the_starting_surface": {"r²SCAN+rVV10": -0.82, "RPBE": -0.52, "rev-vdW-DF2": -0.66}, "methods_on_its_sign": "they agree", "mean_from_1_to_4_in_the_cell": {"r²SCAN+rVV10": -0.83, "RPBE": -0.53, "rev-vdW-DF2": -0.67}}, {"reaction": "H(g) → H(surface)", "mean_from_the_starting_surface": {"r²SCAN+rVV10": -3.15, "RPBE": -2.81, "rev-vdW-DF2": -3.09}, "methods_on_its_sign": "they agree"}], "taking_off_an_atom": {"about": "The energy to take one atom of the surface into the gas, alone or with ligands from within 5 Å. PET-MAD-S ranked up to 12 unlike atoms that have enough within that reach, mostly with only their own and the nearest others, and DFT relaxed what the easiest of those left behind. That had no further search, so each value is an upper bound on its reaction's energy in this cell. A lone atom was taken from a modified site. Bonds and moves are net changes, since a like atom can drop into the hole. Only these products were tried.", "from_this_surface": [{"leaves_as": "Ir(g)", "its_unpaired_electrons_in_r²SCAN+rVV10": 3, "energy_eV": {"r²SCAN+rVV10": 8.88, "RPBE": 7.54, "rev-vdW-DF2": 8.91}, "methods_on_the_sign": "they agree", "bonds_cut": {"Ir–Ir": 8, "Ir–H": 2}, "atoms_tried": 1, "largest_move_of_the_rest_Å": 0.43}], "from_the_starting_surface": [{"leaves_as": "Ir(g)", "its_unpaired_electrons_in_r²SCAN+rVV10": 3, "energy_eV": {"r²SCAN+rVV10": 8.32, "RPBE": 7.08, "rev-vdW-DF2": 8.44}, "methods_on_the_sign": "they agree", "bonds_cut": {"Ir–Ir": 8}, "atoms_tried": 1, "largest_move_of_the_rest_Å": 0.06}]}, "the_modified_layer": {"about": "All in r²SCAN+rVV10, as means over each group. For the surface's own atoms, two numbers are the values before and after the modification. Bonds are judged by distance. A back bond joins two of the starting surface's atoms, other than H and terminal groups, and counts as broken once it's 25% longer or another atom has gone into it. ICOHP (more negative for a stronger covalent bond, and not a bond energy) and the bond order ICOBI come from our DFT code's own, still provisional projection, and compare only between bonds of the same elements. Bader's charges are left out where their basins are in doubt. Löwdin's depend on the projection, and show only trends.", "added_atoms": [{"atoms": "4 H, bonded to 2 Ir", "height_over_those_Å": 1.17, "Bader_charge_e": -0.14, "Löwdin_charge_e": -0.15, "H–Ir": {"length_Å": 1.789, "ICOHP_eV": -2.22, "ICOBI": 0.32}}], "lowest_and_highest_added_atom_over_the_starting_top_Å": [1.22, 1.22], "mean_distance_to_the_nearest_like_added_atom_Å": {"H": 2.71}, "the_surface's_atoms": [{"atoms": "4 Ir, bonded to 2 H of the added atoms", "rise_Å": 0.06, "Bader_charge_e": [-0.06, 0.08], "change_of_Löwdin_charge_e": 0.13, "back_bonds_an_atom": {"before": 8.0, "kept": 8.0}, "kept_back_bonds": {"to": "Ir", "length_Å": [2.673, 2.696], "ICOHP_eV": [-1.62, -1.44], "ICOBI": [0.297, 0.246]}}], "broken_back_bonds_in_the_cell": 0}, "levels_eV": {"work_function_before_and_after": {"r²SCAN+rVV10": [5.73, 5.68], "RPBE": [5.4, 5.36], "rev-vdW-DF2": [5.8, 5.74]}, "its_change": {"r²SCAN+rVV10": -0.06, "RPBE": -0.04, "rev-vdW-DF2": -0.06}}, "other_structures": {"others_that_r²SCAN+rVV10_relaxed_to_within_0.01_to_0.2_eV_a_cell": 7, "some_with_other_sites_or_bonds (which needn't be the next lowest)": [{"r²SCAN+rVV10_energy_above_this_one_eV_a_cell": 0.15, "added_atoms": "4 H bonded to 2 Ir. Broken bonds of the surface's own: 8. New ones: 8."}]}, "structure": {"about": "Relaxed in r²SCAN+rVV10, in Cartesian Å, and without its 32 deepest atoms.", "cell": [[10.844, 0.0, 0.0], [0.0, 10.844, 0.0], [0.0, 0.0, 27.0]], "added": ["H 5.42 9.49 10.81", "H 2.71 9.49 10.81", "H 10.84 9.49 10.81", "H 8.13 9.49 10.81"], "others": ["Ir 9.49 9.49 9.64", "Ir 4.07 9.49 9.64", "Ir 1.36 9.49 9.64", "Ir 6.78 9.49 9.64", "Ir 6.78 6.74 9.58", "Ir 6.78 1.39 9.58", "Ir 9.49 6.74 9.58", "Ir 9.49 1.39 9.58", "Ir 1.36 6.74 9.58", "Ir 1.36 1.39 9.58", "Ir 4.07 6.74 9.58", "Ir 4.07 1.39 9.58", "Ir 6.78 4.07 9.57", "Ir 9.49 4.07 9.57", "Ir 1.36 4.07 9.57", "Ir 4.07 4.07 9.57", "Ir 8.13 8.13 7.79", "Ir 5.42 8.13 7.79", "Ir 5.42 0.00 7.79", "Ir 8.13 0.00 7.79", "Ir 0.00 8.13 7.79", "Ir 0.00 0.00 7.79", "Ir 2.71 8.13 7.79", "Ir 2.71 0.00 7.79", "Ir 5.42 5.42 7.76", "Ir 5.42 2.71 7.76", "Ir 10.84 5.42 7.76", "Ir 10.84 2.71 7.76", "Ir 2.71 5.42 7.76", "Ir 2.71 2.71 7.76", "Ir 8.13 5.42 7.76", "Ir 8.13 2.71 7.76", "Ir 4.07 9.49 5.84", "Ir 6.78 9.49 5.84", "Ir 9.49 9.49 5.84", "Ir 1.36 9.49 5.84", "Ir 4.07 4.07 5.83", "Ir 6.78 4.07 5.83", "Ir 9.49 4.07 5.83", "Ir 1.36 4.07 5.83", "Ir 4.07 6.78 5.83", "Ir 4.07 1.35 5.83", "Ir 6.78 6.78 5.83", "Ir 9.49 6.78 5.83", "Ir 9.49 1.35 5.83", "Ir 6.78 1.35 5.83", "Ir 1.36 6.78 5.83", "Ir 1.36 1.35 5.83"]}, "run_times": ["r²SCAN+rVV10 relaxation of the starting surface in our DFT code, with other functionals' single points (80 atoms): 6,289 s on 16 vCPUs (Intel Xeon).", "r²SCAN+rVV10 relaxations of a gas in our DFT code, with other functionals' single points, 3 runs (1 to 2 atoms): 29 to 1,211 s each on 8 vCPUs (AMD EPYC).", "relaxations with the treatment undone, on the learned potential PET-MAD-S (1.6): 18 s on 32 vCPUs (AMD EPYC 9755).", "r²SCAN+rVV10 relaxations of the surfaces that products leave behind, in our DFT code, with other functionals' single points, 2 runs (79 to 83 atoms): 1,375 to 1,554 s each on 32 vCPUs (AMD EPYC, Intel Xeon).", "basin hopping on the learned potentials PET-MAD-XS and PET-MAD-S (1.6), 2 runs (84 atoms): 898 to 942 s each on 16 vCPUs (Intel Xeon).", "random changes to structures, with no calculation, 2 runs: 6 to 9 s each on 4 vCPUs (Intel Xeon).", "relaxations with a learned potential, and not DFT, 3 runs (84 atoms): 1 to 20 s each on one shared H100.", "r²SCAN+rVV10 relaxations of a coverage's candidates in our DFT code, with other functionals' single points (84 atoms): 6,503 s on 32 vCPUs (Intel Xeon)."]}